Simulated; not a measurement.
{"formula": "Cd2VCl6", "space_group": "R-3", "property": "orbital make-up of the electronic states", "method": {"name": "r²SCAN+U+rVV10 (U = 1 eV on V), with Löwdin's projections of the states", "program": "our DFT code", "known_error": "In our tests on eleven compounds of Cr to Ni, VASP's U, which acts on other orbitals than our DFT code's, gave the d states 1 to 9 points more of the valence edge, in one made the lowest empty state another band's, and moved the d states' centre up by up to 0.4 eV and the anion's p down by up to 0.6 in the five where those were compared, while another choice of orbitals often changes a share by 10 to 60% of itself."}, "notes": ["Our DFT code projects the states on free atoms' orbitals, made orthogonal by Löwdin's method, and our own script averages over energy, so counts and shares are approximate.", "A shell's centre is the mean energy of the middle 80% of its filled states, over all its element's atoms, and its marks are the means around their 10% and 90% points. Its count includes its share of the bonds, so a formally empty shell has one too.", "In our tests against measurement (in arXiv:1505.05245 and arXiv:2007.11150), r²SCAN put the d states of Zn and Cd 1.6 to 3.2 eV too high.", "Energies are from the valence-band top, and states are counted down to −17 eV. A shell may have gaps between its marks, so its centre is a mean and needn't be a level. Weight in a distant band can pull a mark far out, and the centre too.", "The U lowers the filled states of the shell that it acts on and raises the empty ones, so these figures depend on its size.", "The shares of the highest filled and the lowest empty state are means over any states that are degenerate with them. Those within 0.3 eV can differ, since a flatter band nearby can outweigh that state.", "The remaining notes are on the crystal's structure and ground state.", "In our tests on five chlorides and bromides, the gap in r²SCAN with a U was up to 1.5 eV too narrow.", "r²SCAN+U+rVV10 can choose the wrong magnetic order, or give one to a crystal that really has none."], "caution": "Some of these results are doubtful; see the notes after them.", "values": {"filled_shells": {"Cd 4d": {"electrons_per_atom": 10.0, "centre_eV": -8.56, "lower_mark_eV": -8.8, "upper_mark_eV": -8.0}, "V 3d": {"electrons_per_atom": 3.6, "centre_eV": -0.9, "lower_mark_eV": -4.4, "upper_mark_eV": -0.1}, "Cl 3p": {"electrons_per_atom": 5.6, "centre_eV": -3.52, "lower_mark_eV": -5.3, "upper_mark_eV": -2.4}}, "shares_within_0.3_eV_of_the_valence_band_top_percent": {"V 3d": 86, "Cl 3p": 12, "the rest": 2}, "shares_within_0.3_eV_of_the_conduction_band_bottom_percent": {"Cl 3p": 19, "V 3d": 1, "the rest": 80}, "shares_of_the_highest_filled_state_percent": {"V 3d": 84, "Cl 3p": 15, "the rest": 1}, "shares_of_the_lowest_empty_state_percent": {"Cl 3p": 17, "the rest": 83}}, "structure": {"cell": {"a": 6.434, "c": 17.852}, "sites": [["Cd", "6c", 0, 0, 0.1901], ["V", "3a", 0, 0, 0], ["Cl", "18f", 0.0215, 0.3192, 0.084]], "relaxed_in": "r²SCAN+U+rVV10 (U = 1 eV on V)", "starting_structure": "a calculated one from the Alexandria database"}, "ground_state": {"method": "r²SCAN+U+rVV10", "program": "our DFT code", "energy_above_hull_meV_per_atom": 48, "magnetic_order": "antiferromagnetic"}, "notes_on_the_results": {"notes": ["The rest of the states lies in shells that aren't named, such as most elements' outer s, or in no orbital, as between the atoms. At the conduction-band bottom it is so large that the named shells are a poor description. Most metals' empty p shells aren't projected on, so their neighbours' counts and shares take in part of that weight."]}, "run_times": {"this_property": ["Our DFT code, r²SCAN+U+rVV10 single point with density of states (18 atoms, 48 k-points, 432-point k-mesh for the density of states, spin-polarised): 97 s on 16 vCPUs (Intel Xeon)."]}}